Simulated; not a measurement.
{"formula": "Mn2GeS4", "space_group": "Pnma", "property": "vacancy", "of": {"defect": "S vacancy", "site": ["S", "4c", 0.0927, 0.25, 0.7789], "charge": 0}, "method": {"name": "r²SCAN supercell, relaxed in a fixed cell", "program": "dft", "known_error": "In 25 pure metals the vacancy's energy was 0.3 eV from the measured one on average and up to 1.1 eV off, and five vacancies other than O's in compounds with a gap were 0.2 to 1.1 eV too low; no alloy or metallic compound was checked, and of magnetic compounds only two oxides, whose O vacancies were 0.3 and 0.9 eV too high."}, "notes": ["It is in an antiferromagnetic supercell of 112 atoms that repeats every 14.1 Å.", "In the compound the chemical potential of S is at most its element's, and wherever it is lower, the vacancy costs less by as much.", "Only the neutral defect was calculated, though in a crystal with a gap a charged one may cost less.", "An element's sites are numbered in the order in which the structure lists them.", "The remaining notes are on the crystal's structure and ground state.", "r²SCAN can choose the wrong magnetic order, or give one to a crystal that really has none."], "caution": "The crystal's structure or ground state is in some doubt; see the notes after the results.", "structure": {"cell": {"a": 12.717, "b": 7.403, "c": 6.021}, "sites": [["Mn", "4a", 0, 0, 0], ["Mn", "4c", 0.2713, 0.25, -0.0067], ["Ge", "4c", 0.0895, 0.25, 0.4146], ["S", "4c", 0.0927, 0.25, 0.7789], ["S", "4c", 0.4298, 0.25, 0.2426], ["S", "8d", 0.1677, 0.0157, 0.2495]], "relaxed_in": "r²SCAN", "starting_structure": "a measured one from the Crystallography Open Database"}, "values": {"formation_energy_with_its_atom_put_in_its_element_eV": 1.61, "the_same_with_no_atom_moved_eV": 2.51, "element_as": "orthorhombic S₈ (space group Fddd)", "change_of_net_moment_muB": 0.0}, "ground_state": {"method": "r²SCAN", "program": "dft", "energy_above_hull_meV_per_atom": 0, "magnetic_order": "antiferromagnetic"}, "notes_on_the_results": {"notes": ["Of the sites that DFT relaxed, the cheapest is S1.", "Relaxing moves the nearest atoms: 1 Ge by 0.40 Å inwards; 3 Mn by 0.18 Å outwards on average.", "The crystal's gap in r²SCAN is 1.12 eV, and the vacancy leaves no level deep in it, and no free electrons or holes. Its filled levels lie in the valence band or near it, so any electrons that it frees lie that low, which doesn't rule out a deep donor.", "A learned potential (PET-OMat) gave DFT its first guesses, and found no other low minimum by pushing the atoms around this vacancy. From the undistorted crystal, DFT reached the same energy. Also relaxed: S3, 0.19 eV higher (its largest move is Ge's 0.53 Å); S2, 0.35 eV higher (its largest move is Ge's 0.54 Å).", "The remaining notes are on the crystal's structure and ground state.", "The crystal's relaxation moved far from the starting structure.", "An atom of Mn has a shortest bond of 2.51 Å, against 2.28 in the starting structure. So it may have ended in a higher spin state than the real crystal's, and then the structure, moments and gap aren't the real one's.", "Without a U, the gap in r²SCAN of a compound with moments on an open d shell can be several times too narrow."]}, "run_times": {"this_property": ["The learned potential PET-OMat, relaxations of a supercell with a vacancy (111 atoms, 3 defect positions): 55 s on 16 vCPUs (Intel Xeon).", "r²SCAN relaxation in a fixed cell, 7 runs (4 k-points, spin-polarised): from 1.7 min (112 atoms, 5 steps) to 2.8 min (111 atoms, 7 steps) on 16 vCPUs (AMD EPYC), summing to 15 min.", "r²SCAN single point, 6 runs (spin-polarised): from 11 s (28 atoms, 16 k-points) to 90 s (111 atoms, 2×2×2 k-mesh) on 16 vCPUs (AMD EPYC), summing to 5.8 min.", "Together these used 5.8 vCPU-hours.", "Its runs, timed or not, include those on the perfect crystal, but not any shared ones behind its element's energy."]}}